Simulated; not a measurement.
{"subject": "Segregation of Al in place of Ni to the coincidence interface of Si-terminated NiSi2(111) with N-terminated TiN(111)", "series": ["Guests in place of Ni at the coincidence interface of Si-terminated NiSi2(111) with N-terminated TiN(111), in which the guest changes", "Al in place of Ni at the interfaces of NiSi2 (fluorite), in which the other material or the faces that meet changes"], "method": "Plane-wave PAW r²SCAN, at a cutoff of 510 eV, with no spin–orbit coupling, zero-point energy or entropy. The periodic cell has 192 sites and one guest for every 0.88 nm² of the interface, 10.1 Å from its images. Its size is fixed, and its second interface, whose atoms are held, is 16.2 Å away across the NiSi2. The learned potential PET-MAD proposed forms at the interface from 47 starts. r²SCAN relaxed 7 of those forms, mostly the likeliest to be lowest. The perfect crystal, in a cell of 96 sites, was searched likewise. Throughout, the perfect crystal included, the guest replaces one Ni atom. It may prefer another sort of site, which isn't compared here. A guest beside a vacancy wasn't tried, and a large one may lie lower there. Nor was it tried on the sites of the TiN or inside that, where it may lie lower. Relaxations ran to 0.015 eV/Å, looser than the program's default, on 4 k-points with a Gaussian smearing of 0.25 eV. Each energy is a single point on 27 k-points, at a smearing of 0.15 eV, with a search for lower electronic states, extrapolated to no smearing. In those the program solves a few k-points and interpolates to the rest, which isn't its default, and the search's trials take a coarser mesh. The other cells' meshes are about as dense. The other methods are such single points on r²SCAN's lowest structures, scaled to their own volume of NiSi2: PBEsol (480 eV, lengths × 1.0007) and RPBE (480 eV, lengths × 1.0174). Neighbours are an element's atoms up to 1.25 times as far as its nearest. A segregation energy is a form's energy less that of the guest's lowest form in the perfect crystal, so a negative one means that the interface binds it. Whether the guest would dissolve or precipitate isn't tested.", "known_errors": "In our tests on 6 cases at interfaces, twice the area moved the lowest segregation energy by 0.04 eV on average (8% of the mean size, and at most 0.11 eV), and the change in the work of separation by 0.07 eV on average (8% of the mean size, and at most 0.18 eV). Harder searches on other potentials found a form over 0.05 eV lower, in the bulk or at the interface, in none of 20 random cases, and on the faces in 4 of 20. None of those tests had a compound wire or SiO2. ", "lab_check": "Too few measurements could be compared to pass or fail our segregation energies at interfaces. Against the only one, a loosely measured enthalpy at Al's interface with Al₂O₃, r²SCAN bound the guest too weakly, by 57% of the measured size.", "clean_interface": {"method": "r²SCAN", "surface_cells_of_wire_and_partner": [7, 12], "angle_between_their_shortest_lattice_vectors_deg": 10.9, "wire_strain_percent": 0, "partner_principal_strains_percent": [-2.8, -2.8], "wire_thickness_A": 16.2, "partner_thickness_A": 8.8, "wire_atoms_in_a_full_layer": 21, "wire_atoms_added_at_the_interface": 3, "wires_outer_layers": [{"atoms": 24, "spacing_from_the_partners_first_layer_A": 2.59}], "pairs_across_the_interface": {"Ni-N": {"shortest_A": 3.07}, "Ni-Ti": {"shortest_A": 3.98}, "Si-N": {"shortest_A": 1.75, "within_2.18_A": {"pairs_per_nm2": 18.2, "mean_A": 1.8}}, "Si-Ti": {"shortest_A": 2.71, "within_3.25_A": {"pairs_per_nm2": 17.1, "mean_A": 2.85}}}, "a_layer_of_the_wire": "It has 3 planes, over which its values are means. The outermost plane is 1.34 Å from the partner's first layer.", "work_of_separation_J_m2": 2.69, "parted_face": "The faces keep the interface's own arrangement or number of atoms, so they aren't both perfect.", "work_of_adhesion_against_a_perfect_face_J_m2": 2.26, "work_of_parting_one_layer_within_the_wire_J_m2": 2.46, "doubts": ["Some of these results are doubtful; see the notes after them."], "found_by": "learned potentials' searches over translations and the number of the wire's formula units, with the lowest forms relaxed in r²SCAN. The orientation and termination were chosen, and the interface was kept sharp.", "antisites": "The clean interface already has Si on a site of the crystal's Ni (1.7 Å from the plane) and Ni on a site of the crystal's Si (4.1 Å from the plane). Sites here are named by their atoms in the clean cell. So a guest or vacancy in such an atom's place is really on the other sublattice, and its binding includes that antisite's removal, while the other element in its place restores the crystal's order.", "notes_on_the_results": {"doubts": ["At this strain the bare N-terminated face is metastable. "]}}, "in_the_perfect_crystal": [{"form": "in place of Ni", "r²SCAN": {"site_without_the_guest": {"neighbours": "8 Si at a mean 2.33 Å", "Voronoi_volume_A3": 11.0}, "guest_to_neighbours_A": {"Si": [2.47, 2.47, 2.47, 2.47, 2.47, 2.47, 2.47, 2.47]}, "guest_Voronoi_volume_A3": 13.0, "largest_move_of_the_host_A": 0.14, "guest_Bader_charge_e": 2.19, "guest_Hirshfeld_moment_muB": 0.0}, "PBEsol": {"guest_Hirshfeld_moment_muB": 0.0}, "RPBE": {"guest_Hirshfeld_moment_muB": 0.0}}], "at_the_interface": [{"form": "in place of Ni, 1.4 Å from the plane (the roomiest site)", "such_places_per_nm2": 1.14, "r²SCAN": {"site_without_the_guest": {"neighbours": "6 Si at a mean 2.31 Å", "Voronoi_volume_A3": 13.5}, "guest_off_that_site_A": 0.93, "guest_to_neighbours_A": {"N": [1.97], "Si": [2.51, 2.56, 2.57, 2.7, 2.72, 2.85, 3.04]}, "guest_Voronoi_volume_A3": 15.1, "largest_move_of_the_host_A": 0.29, "guest_Bader_charge_e": 1.95, "guest_Hirshfeld_moment_muB": 0.0, "segregation_energy_eV": -1.82}, "PBEsol": {"guest_Hirshfeld_moment_muB": 0.0}, "RPBE": {"guest_Hirshfeld_moment_muB": 0.0}}, {"form": "in place of Ni, 2.2 Å from the plane", "such_places_per_nm2": 1.14, "r²SCAN": {"site_without_the_guest": {"neighbours": "6 Si at a mean 2.32 Å, 1 Ni at a mean 2.53 Å and 3 N at a mean 3.40 Å", "Voronoi_volume_A3": 12.7}, "guest_to_neighbours_A": {"Si": [2.37, 2.49, 2.54, 2.54, 2.54, 2.64], "Ni": [2.4], "N": [2.9, 3.52]}, "guest_Voronoi_volume_A3": 15.0, "largest_move_of_the_host_A": 0.27, "guest_Bader_charge_e": 1.98, "guest_Hirshfeld_moment_muB": 0.0, "segregation_energy_eV": -1.35}}, {"form": "in place of Ni, 2.3 Å from the plane", "such_places_per_nm2": 1.14, "r²SCAN": {"site_without_the_guest": {"neighbours": "5 Si at a mean 2.25 Å and 3 Ni at a mean 2.56 Å", "Voronoi_volume_A3": 11.8}, "guest_to_neighbours_A": {"Si": [2.34, 2.42, 2.43, 2.46, 2.57], "Ni": [2.38, 2.41, 2.45]}, "guest_Voronoi_volume_A3": 13.1, "largest_move_of_the_host_A": 0.28, "guest_Bader_charge_e": 2.14, "guest_Hirshfeld_moment_muB": 0.0, "segregation_energy_eV": -1.24}}, {"form": "in place of Ni, 2.3 Å from the plane", "such_places_per_nm2": 1.14, "r²SCAN": {"site_without_the_guest": {"neighbours": "7 Si at a mean 2.35 Å and 1 Ni at a mean 2.51 Å", "Voronoi_volume_A3": 11.7}, "guest_off_that_site_A": 0.44, "guest_to_neighbours_A": {"Ni": [2.36], "Si": [2.44, 2.51, 2.51, 2.53, 2.55, 2.56, 2.72], "N": [2.92, 3.61]}, "guest_Voronoi_volume_A3": 14.1, "largest_move_of_the_host_A": 0.46, "guest_Bader_charge_e": 1.97, "guest_Hirshfeld_moment_muB": 0.0, "segregation_energy_eV": -1.14}}, {"form": "off its site, 2.1 Å from the plane, with one Ni site left empty 1.8 Å away", "such_places_per_nm2": 1.14, "r²SCAN": {"site_without_the_guest": {"neighbours": "7 Si at a mean 2.34 Å", "Voronoi_volume_A3": 12.5}, "guest_off_that_site_A": 1.76, "guest_to_neighbours_A": {"Ni": [2.36, 2.62], "Si": [2.36, 2.41, 2.5, 2.52, 2.83, 2.93], "N": [3.02, 3.45, 3.48]}, "guest_Voronoi_volume_A3": 15.1, "largest_move_of_the_host_A": 0.5, "guest_Bader_charge_e": 1.97, "guest_Hirshfeld_moment_muB": 0.0, "segregation_energy_eV": -0.62}}, {"form": "in place of Ni, 1.4 Å from the plane (the tightest site)", "such_places_per_nm2": 1.14, "r²SCAN": {"site_without_the_guest": {"neighbours": "7 Si at a mean 2.29 Å", "Voronoi_volume_A3": 11.4}, "guest_off_that_site_A": 1.05, "guest_to_neighbours_A": {"N": [2.0], "Si": [2.49, 2.55, 2.57, 2.58, 2.67, 2.8, 3.03]}, "guest_Voronoi_volume_A3": 14.4, "largest_move_of_the_host_A": 1.13, "guest_Bader_charge_e": 1.93, "guest_Hirshfeld_moment_muB": 0.0, "segregation_energy_eV": -0.51}}], "lowest_form": {"segregation_energy_eV": {"r²SCAN": -1.82, "PBEsol": -1.97, "RPBE": -1.47}, "agreement": "The methods agree on the sign. In r²SCAN, PBEsol and RPBE the interface binds the guest. They span 0.50 eV, or 25% of the largest."}, "cohesion": {"method": "The cell is parted between its two materials by 13 Å of vacuum, with a dipole correction, and relaxed. The change in the work of separation is the guest's energy on the faces less that in its lowest form at the interface (Rice and Wang's measure), so a positive one strengthens it and a negative one embrittles it. This is ideal brittle parting, with no plasticity, and it matters only as far as the guest gathers there. r²SCAN relaxed 5 of the potential's forms on the faces. The two materials stay joined at the cell's second interface.", "lab_check": "This sort missed its lab check, of the sign of a guest's effect on adhesion. With the guest in the lowest form that counted on either face, r²SCAN (in some cases r²SCAN+rVV10) had the right sign in 12 of 13 cases where it lowers a measured adhesion, and in 6 of 11 where it raises one (3 of 11 before we found values on oxides' faces unsound, and stopped counting them). With the guest kept on the wire's face those were 9 of 13 and 9 of 11. Most of the measurements are loose, and a bare face can be far more reactive than a real one.", "doubts": ["Some of these results are doubtful; see the notes after them."], "with_the_guest_on_the_face_of_the_wire": {"form": "in place of Ni, 1.0 Å beneath the outermost plane of the face of NiSi2, though open to the vacuum", "r²SCAN": {"site_without_the_guest": {"neighbours": "6 Si at a mean 2.36 Å and 3 Ni at a mean 2.56 Å", "Voronoi_volume_A3": 12.1}, "guest_off_that_site_A": 1.07, "guest_to_neighbours_A": {"Ni": [2.49, 2.52], "Si": [2.52, 2.56, 2.61, 2.79, 3.07, 3.1]}, "largest_move_of_the_host_A": 1.48, "guest_Bader_charge_e": 1.78, "guest_Hirshfeld_moment_muB": 0.0, "change_in_work_function_eV": 0.07, "segregation_energy_eV": -3.31}, "PBEsol": {"guest_Hirshfeld_moment_muB": 0.0}, "RPBE": {"guest_Hirshfeld_moment_muB": 0.0}, "change_in_work_of_separation_eV_per_guest": {"r²SCAN": -1.48, "PBEsol": -1.06, "RPBE": -1.22}, "at_this_coverage": {"r²SCAN": {"J_m2": -0.27, "percent_of_the_clean_work": -10.0}}, "agreement": "The methods agree on the sign. In r²SCAN, PBEsol and RPBE it lowers the work of separation of the interface. They span 0.42 eV, or 28% of the largest."}, "with_the_guest_on_the_face_of_the_other_material": {"form": "1.0 Å beyond the outermost plane of the face of TiN, with one Ni site left empty on the other face", "r²SCAN": {"site_without_the_guest": {"neighbours": "7 Si at a mean 2.34 Å"}, "guest_to_neighbours_A": {"N": [1.82, 1.82, 1.83]}, "largest_move_of_the_host_A": 0.83, "guest_Bader_charge_e": 2.25, "guest_Hirshfeld_moment_muB": 0.21, "change_in_work_function_eV": -1.78, "segregation_energy_eV": -2.78}, "PBEsol": {"guest_Hirshfeld_moment_muB": 0.08}, "RPBE": {"guest_Hirshfeld_moment_muB": 0.21}, "change_in_work_of_separation_eV_per_guest": {"r²SCAN": -0.96, "PBEsol": -1.08, "RPBE": -0.69}, "at_this_coverage": {"r²SCAN": {"J_m2": -0.17, "percent_of_the_clean_work": -6.5}}, "agreement": "The methods agree on the sign. In r²SCAN, PBEsol and RPBE it lowers the work of this parting, which isn't the easiest. They span 0.39 eV, or 36% of the largest."}, "notes_on_the_results": {"doubts": ["In r²SCAN, on the faces, the final single point has forces of up to 0.41 eV/Å, so the form may lie somewhat lower.", "The clean NiSi2 parts more easily within itself, so this isn't where the joint would break, and its own atoms may also gain by staying on the other face.", "So its faces are metastable, and the value of a guest that disturbs them is unsure by up to about 1.0 eV."]}}, "structure": {"about": "The lowest form at the interface, relaxed in r²SCAN, in Å, from the guest outwards. The interface is normal to z.", "cell": [[9.52, 3.298, 0.0], [-7.616, 6.596, 0.0], [-0.016, -0.353, 24.929]], "atoms": "Al 0.00 0.00 0.00; N 0.42 -0.63 1.82; Si -0.04 -1.82 -1.72; Si -0.26 2.53 0.20; Si -2.51 -0.46 0.33; Si 1.67 -1.79 1.14; Si 1.80 1.32 -1.55; Si -1.90 1.44 -1.55; Si -0.10 0.41 -3.01; N -0.59 2.26 1.96; N -2.60 -0.08 2.03; Ti -1.01 0.58 3.13; Ni 1.95 -2.73 -0.86; N 2.29 1.71 2.02; Si -2.23 -2.80 -0.35; N 3.03 -0.99 2.02; Si 3.54 0.61 1.21; Ti 1.79 0.06 3.34; N -1.55 -2.86 2.17; Ti -0.10 -2.11 3.34; Ni -0.33 -3.88 -0.86; Ni 3.88 0.38 -0.93; N 1.12 -3.23 2.10; Ni 1.75 3.50 -0.90; Si -0.38 -3.83 1.26; Ni -3.93 0.57 -1.02; Ni -1.93 3.61 -0.93; Ni 0.02 -1.69 -4.00; Si 2.52 3.34 1.26; Ti 0.83 2.77 3.31; Ni -1.91 -2.93 -2.74; Si 3.83 -1.80 -1.59; Si -3.80 -1.74 -1.83; Ni 1.84 1.44 -3.96; Si 1.91 -2.82 -3.15; Ti -2.95 -1.71 3.17; N 0.54 1.14 4.50; Ni -1.96 1.47 -4.01; Si -3.83 2.71 0.15; N -1.36 -1.06 4.46; Ti -1.98 3.25 3.10; N -3.64 2.74 1.94; Si 3.78 0.37 -3.21; N 1.53 -1.63 4.51; Ti -3.89 1.09 3.09; Si -3.89 0.45 -3.26; N 1.36 4.47 2.08; Si -1.94 -0.76 -4.70; Si 1.91 -0.71 -4.77; Ti 2.85 -2.79 3.32; Si 1.83 3.66 -3.19; N -2.28 1.65 4.41; Si -1.96 3.66 -3.19; Si -0.05 2.55 -4.74; N 4.90 1.06 2.20; Ti 3.78 2.23 3.44; N 3.40 0.55 4.57; Ti 0.24 -0.50 5.72; Si -5.69 -0.69 -0.57; Ti 4.69 -0.61 3.33; Si 5.70 -1.15 0.35; Ni 3.82 -1.80 -4.03; Ni -3.90 -1.75 -4.07; N -0.42 3.85 4.51; N -0.41 -3.82 4.55; N -5.59 0.54 2.20; Si -0.16 -3.91 -4.61; N -4.16 -0.54 4.50; N 2.45 3.33 4.58; Ti -0.68 2.22 5.75; Ti -2.61 0.01 5.68; Si -5.92 1.67 -1.56; Ti 2.14 1.69 5.80; N 5.91 -1.58 2.06; Si -0.04 -1.80 -6.27; Ti -1.67 -2.74 5.74; Si -3.86 2.60 -4.72; Ti 3.09 -1.07 5.78; N 4.38 -2.23 4.52; Si 1.85 1.45 -6.27; Ti 1.21 -3.27 5.76; Si -1.93 1.46 -6.29; N -1.00 0.61 6.98; N -5.08 2.19 4.53; Ni -5.82 1.57 -3.95; N 1.84 0.01 6.99; N -0.08 -2.17 6.92; Ti -3.56 2.74 5.76; Ti 1.20 4.41 5.80; Ni 1.88 -0.74 -7.11; Ni -1.93 -0.71 -7.10; Si 5.75 -0.67 -4.68; Si -5.81 -0.66 -4.68; Ni -0.03 2.57 -7.08; Si 3.80 -1.81 -6.30; Si -3.83 -1.82 -6.31; N 0.86 2.79 7.04; Ti -6.68 1.71 3.46; N 6.25 -0.01 4.52; Ti 4.99 1.09 5.79; N -2.94 -1.60 6.97; Si -0.02 0.38 -7.85; Si 7.53 -1.85 -1.71; Ti -5.43 0.56 5.79; N -1.97 3.30 7.07; N 2.82 -2.79 7.01; N -3.84 1.11 7.02; Ni -0.06 -3.98 -7.06; Ti 7.47 -1.13 3.31; N 3.74 2.22 7.03; Ti -1.25 -1.03 8.13; Ni 3.74 2.59 -6.99; Ti 0.66 1.12 8.29; Ni -3.84 2.56 -7.05; Ti 5.93 -1.65 5.79; Ti 1.49 -1.75 8.15; N 4.67 -0.56 7.04; Si 1.87 -2.93 -7.83; Si -1.95 -2.91 -7.84; Si -5.79 1.52 -6.25; Si 3.77 0.41 -7.81; Si -3.87 0.37 -7.80; Ni 7.55 -1.89 -4.03; Ti -2.24 1.63 8.32; Si 1.87 3.70 -7.80; Si -1.94 3.67 -7.83; Ti 3.42 0.50 8.29; Ti -0.49 -3.75 8.16; Ni 5.68 -0.72 -7.09; Ti -0.38 3.94 8.35; Ti 2.41 3.35 8.28; Ti -4.14 -0.50 8.26; N 0.37 -0.58 9.32; Si 1.87 -0.74 -9.42; Si -1.92 -0.72 -9.41; Ti 4.30 -2.21 8.35; N -0.62 2.22 9.39; Si -0.02 2.58 -9.40; N -2.48 -0.07 9.45; N -1.68 -2.60 9.32; N -6.75 1.66 6.99; N 2.27 1.68 9.55; N 1.10 -3.37 9.33; N 2.96 -1.15 9.49; Si 7.58 -1.81 -6.29; Ti -5.20 2.13 8.29; Ni 0.00 0.40 -10.17; Si -0.05 -4.01 -9.39; N 7.48 -1.07 7.00; Ti 6.22 0.11 8.28; Si 3.76 2.58 -9.32; N -3.60 2.67 9.38; Si -3.84 2.55 -9.39; N 1.21 4.57 9.49; Ni 1.88 -2.97 -10.16; Ni -1.98 -2.91 -10.17; Si 1.58 -0.92 10.62; Ni 3.75 0.42 -10.12; N 4.94 1.21 9.54; Ni -3.87 0.33 -10.11; Si -1.98 -1.37 10.63; Ni 1.91 3.68 -10.11; Ni -1.94 3.67 -10.17; Si 5.66 -0.72 -9.41; N -5.50 0.46 9.54; Si -0.03 -1.83 -10.89; Si -1.97 1.42 -10.86; N 5.90 -1.55 9.39; Si 1.88 1.51 -11.01; Si -0.21 2.19 11.06; Si 3.75 2.22 10.42; Si 0.21 -4.25 10.64; Si 3.74 -1.78 -10.87; Ni 1.83 1.18 11.61; Si -3.88 -1.84 -11.02; Si 0.02 4.77 -10.88; Si -3.80 2.34 11.07; Ni -0.05 -2.19 11.83; Ni -2.04 1.08 11.87; Si -0.10 0.01 12.37; Ni -3.93 -2.23 11.61; Si -5.72 1.44 -11.01; Si 5.74 -1.20 11.07; Ni 3.77 -2.10 11.85; Ni 0.02 4.35 11.84; Si 1.87 -3.26 12.37; Si -1.94 -3.32 12.36; Ni -5.70 1.08 11.61; Si 3.69 0.06 12.45; Si -1.96 3.31 12.42; Si 1.93 3.33 12.45; Si -3.87 -0.07 12.45"}, "run_times": ["relaxations with the learned potential PET-MAD, which propose the guest's sites, 3 runs (96 to 192 atoms): 63 to 576 s each on 16 vCPUs (AMD EPYC, Intel Xeon).", "r²SCAN relaxation, 15 runs (96 to 192 atoms): 69 to 1,159 s each on 8 vCPUs (AMD EPYC, AMD EPYC 9755, Intel Xeon).", "r²SCAN single point, with a search for lower electronic states, in the DFT code, 2 runs (96 atoms): 442 to 501 s each on 8 vCPUs (AMD EPYC, Intel Xeon).", "PBEsol stresses of the perfect crystal, for its lattice, in the DFT code (3 atoms): 6 s on 16 vCPUs (AMD EPYC).", "PBEsol single point, with a search for lower electronic states, in the DFT code, 2 runs (96 atoms): 208 to 231 s each on 8 vCPUs (AMD EPYC).", "RPBE stresses of the perfect crystal, for its lattice, in the DFT code (3 atoms): 6 s on 16 vCPUs (AMD EPYC).", "RPBE single point, with a search for lower electronic states, in the DFT code, 2 runs (96 atoms): 277 to 330 s each on 8 vCPUs (AMD EPYC, AMD EPYC 9755).", "r²SCAN single point, with a search for lower electronic states, in the DFT code, 4 runs (192 atoms): 48 to 211 s each on one H100.", "r²SCAN single point, with a search for lower electronic states, in the DFT code, 6 runs (192 atoms): 650 to 924 s each on 16 vCPUs (AMD EPYC).", "PBEsol single point, with a search for lower electronic states, in the DFT code, 5 runs (192 atoms): 26 to 88 s each on one H100.", "RPBE single point, with a search for lower electronic states, in the DFT code, 5 runs (192 atoms): 27 to 54 s each on one H100.", "r²SCAN relaxation, 9 runs (192 atoms): 17 to 36 s each on one H100.", "r²SCAN relaxation, 2 runs (192 atoms): 356 to 1,043 s each on 16 vCPUs (AMD EPYC, Intel Xeon 6975P-C)."]}